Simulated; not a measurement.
{"formula": "CaCo2In3", "space_group": "Cmcm", "property": "magnetocrystalline anisotropy and orbital moments", "method": {"name": "r²SCAN with spin–orbit coupling, in the projected form, by second variation, summed by tetrahedra, without the spins' canting", "program": "dft", "known_error": "On 20 ferromagnetic metals in our tests, given their measured structures and orders, it had the measured easy direction for 16 and the anisotropy constant within a factor of two for 10, but another order can reverse its sign. r²SCAN has no unique form for spins that can tilt. On 60 random magnets with small cells, in the DFT code but with smearing, older PAW data and coarser k-meshes, the spin–orbit part in its multicollinear form, which we trust less, differed from the projected form's by a median of 21%, and had the other sign for 6."}, "notes": ["The anisotropy field is 2K/M, the magnetic hardness is √(K/μ₀M²), and the bound on the energy product is for a coercivity as large as that field.", "The anisotropy is for 0 K, and includes the dipolar energy. We haven't tested the orbital moments against measurements.", "An element's sites are numbered as they come in the structure.", "The remaining notes are on the crystal's structure and ground state.", "r²SCAN puts the magnetic metals Cr, Fe and Co too low in energy beside many of their compounds, so one that has been made can seem unstable, most of all where that element is among its competing phases.", "r²SCAN can give a metal moments that are too large, or that the real one lacks, and can choose the wrong order."], "caution": "The crystal's structure or ground state is in some doubt; see the notes after the results.", "values": {"anisotropy_constant_MJ_per_m3": 0.59, "anisotropy_energy_meV_per_magnetic_atom": 0.22, "easy_axis": "c", "hard_axis": "b", "direction_is_clear_of_the_k_point_error": true, "anisotropy_field_T": 5.0, "magnetic_hardness_parameter": 2.88, "bound_on_the_energy_product_kJ_per_m3": 18, "spin_magnetisation_T": 0.3, "orbital_moments_μB": {"spins along c": {"Ca": -0.002, "Co": 0.087, "In1": -0.003, "In2": -0.002}, "spins along a": {"Ca": -0.001, "Co": 0.093, "In1": 0.0, "In2": -0.004}}}, "structure": {"cell": {"a": 9.893, "b": 9.009, "c": 5.43}, "sites": [["Ca", "4c", 0, 0.1144, 0.25], ["Co", "8e", 0.2643, 0, 0], ["In", "4c", 0, 0.4691, 0.25], ["In", "8g", 0.1773, 0.7632, 0.25]], "relaxed_in": "r²SCAN", "starting_structure": "a guess, made by putting other elements into a known structure and scaling its cell"}, "ground_state": {"method": "r²SCAN", "program": "dft", "energy_above_hull_meV_per_atom": 210, "magnetic_order": "ferromagnetic"}, "notes_on_the_results": {"notes": ["Spin–orbit coupling is added to the collinear state by second variation. In r²SCAN the spin moments within atomic spheres are Co 1.68, In1 −0.03 μB.", "The easiest direction is c. Spins along a cost 0.223 meV per magnetic atom more, and along b, the hardest, 0.609. The barrier between the first two is K = 0.59 MJ/m³, to within about 0.05 from the k-points and how they are summed.", "In meV per magnetic atom, the energy along a less that along c is made of +0.193 from spin–orbit coupling in second variation with smearing, +0.012 from removing the smearing and +0.018 from the dipolar fields between the atoms (without a sample's shape). Half the change in each element's spin–orbit energy is Ca −0.002, Co +0.029, In +0.162. That splits what two elements cause together equally between them, and would add up to the first part if second order were exact.", "Orbital moments are means over a site's atoms, projected on orthogonalised (Löwdin) atomic orbitals, in second variation, and positive where parallel to the atom's spin.", "The dipolar part is summed over the spin density of the run without spin–orbit coupling. It leaves out each atom's field on itself, taking an atom to be all the points that lie nearest to it.", "In its projected form, r²SCAN sees the spin density only along the direction that is being tested, so a tilt of the spins away from that direction has no exchange field. Symmetry lets the spins cant when they lie along some of these directions. The projected form leaves out the energy of that canting, which can exceed the whole anisotropy, and reverse its sign.", "The finest k-mesh has 1,536 points. The directions' energies are summed on it by tetrahedra, which have no smearing but converge more slowly with the k-mesh. The density, the spin and orbital moments and the elements' shares have a Gaussian smearing of 0.1 eV. The PAW data and the cutoff, of 561 eV, are the defaults of the DFT code.", "The remaining notes are on the crystal's structure and ground state.", "The crystal's relaxation moved far from the starting structure."]}, "run_times": {"this_property": ["r²SCAN single point (12 atoms, 192 k-points, spin-polarised): 51 s on 8 vCPUs (Intel Xeon).", "NumPy and SciPy, dipolar sum over the spin density: 8 s on 8 vCPUs (Intel Xeon).", "r²SCAN single point with force-theorem magnetic anisotropy, continued from the converged state (12 atoms, 192 k-points, 1,536-point k-mesh for the non-self-consistent bands, spin-polarised): 6.3 min on 8 vCPUs (Intel Xeon).", "Together these used 58 vCPU-minutes."]}}